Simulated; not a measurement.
{"formula": "InRhSbO6", "space_group": "P-31c", "property": "magnetic ground state among collinear orders", "method": {"name": "r²SCAN", "program": "dft", "known_error": "On oxides and halides that come out as metals without a U in our tests, it told rightly whether a magnet has a net moment or is an antiferromagnet in 25 of 44, and gave moments to 32 of 38 that have no magnetic order. Its competing phases and elements may have used any of our builds. Put on one zero, their energies agreed within 0.13 meV per atom in nine of ten, but about one magnetic run in fifty ended in another state."}, "notes": ["The moments are spins alone, and a site's is that within a sphere whose radius is about 0.4 of its atom's shortest bond. That holds only a third to three quarters of a 4d or 5d ion's spin.", "The values with spin–orbit coupling rest on a further run, with no atom moved and the spins started along c. All the others leave it out.", "Without a U, r²SCAN can turn an insulating oxide or halide with moments into a metal.", "The magnetic orders were compared without spin–orbit coupling, which is strong on Rh, and can change which is lowest.", "r²SCAN can give a metal moments that are too large, or that the real one lacks, and can choose the wrong order."], "caution": "Some of these results are doubtful; see the notes after them.", "structure": {"cell": {"a": 5.184, "c": 9.091}, "sites": [["In", "2b", 0, 0, 0], ["Rh", "2c", "1/3", "2/3", 0.25], ["Sb", "2d", "2/3", "1/3", 0.25], ["O", "12i", 0.0007, 0.352, 0.1333]], "relaxed_in": "r²SCAN", "starting_structure": "a calculated one from the Alexandria database"}, "values": {"magnetic_order": "ferromagnetic", "kind_of_order_is_decided_in_this_method": true, "net_moment_μB_per_formula_unit": 1.0, "magnetisation_T": 0.11, "site_moments_μB": {"Rh": 0.47, "O": 0.07}, "spin_polarisation_at_fermi_level_percent": -100, "whole_band_gap_of_the_insulating_spin_eV": 2.21, "with_spin_orbit": {"sizes_of_spin_moments_μB": {"Rh": 0.46}, "net_spin_moment_μB_per_formula_unit": 0.98}, "without_it_on_the_same_k_points": {"sizes_of_spin_moments_μB": {"Rh": 0.47}, "net_spin_moment_μB_per_formula_unit": 1.0}, "list_of_orders": [{"order": "parallel spins", "energy_meV_per_magnetic_atom": 0}, {"order": "spins opposed in none of the Rh–Rh pairs at 5.18 Å and half at 5.44 Å", "energy_meV_per_magnetic_atom": 5.3}, {"order": "spins opposed in none of the Rh–Rh pairs at 5.18 Å and all at 5.44 Å", "energy_meV_per_magnetic_atom": 7.3}, {"order": "spins opposed in 2/3 of the Rh–Rh pairs at 5.18 Å and 1/3 at 5.44 Å", "energy_meV_per_magnetic_atom": 14.5}]}, "ground_state": {"method": "r²SCAN", "program": "dft", "energy_above_hull_meV_per_atom": 79}, "notes_on_the_results": {"notes": ["By their coarse meshes of k-points, the list's energies can be several meV off.", "The polarisation is averaged over about 0.1 eV, and is negative since it favours the minority spin.", "This is the lowest state found from nine collinear starts. The list's distances and energies, per Rh, are from rougher runs with fewer k-points, on the structure relaxed from parallel spins. With the full k-points, and relaxed only where that promised a gain, the best other state lies 6.6 meV per Rh higher. The list leaves out further states, from +16.4 up.", "The Rh ions lie on a symmetry axis and, by a rough count from the net moment, may have their d level partly filled. Uniform strains that split it led to no clearly lower state, but no run started from a Jahn–Teller distortion that alternates from ion to ion. So r²SCAN could have missed a gap that needs such a distortion, or an order of the orbitals or charges.", "It is a half-metal, with its gap in the majority spin."]}}